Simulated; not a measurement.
{"formula": "Ti2NiPdCu2Ga2", "space_group": "P-4m2", "property": "Bader charges", "method": {"name": "r²SCAN, with Bader's analysis of the density", "program": "our DFT code", "known_error": "In our tests on over 100 crystals, our DFT code's and VASP's mean charges of an element differed by 0.01 e in the median, and by about 0.3 e at most, in perchlorates, where our DFT code's match a calculation with all the electrons."}, "notes": ["Sites are numbered by element in the order of the structure's list, and are given only where an element's atoms differ by 0.05 e or more.", "A Bader charge is not an oxidation state: in a salt it's usually smaller, and in an alloy it also counts how the atoms share the space.", "Our own script averages the atoms' charges, and gives any maximum of the density on a bond between two like atoms of a non-metal or metalloid to those atoms.", "Electrons between the atoms, as in an electride, count as an atom's unless the density has a maximum there."], "structure": {"cell": {"a": 4.187, "c": 6.149}, "sites": [["Ti", "2g", 0, 0.5, 0.2367], ["Ni", "1a", 0, 0, 0], ["Pd", "1c", 0.5, 0.5, 0.5], ["Cu", "1b", 0.5, 0.5, 0], ["Cu", "1d", 0, 0, 0.5], ["Ga", "2g", 0, 0.5, 0.7611]], "relaxed_in": "r²SCAN", "starting_structure": "a calculated one from the Open Quantum Materials Database"}, "values": {"mean_charges_e": {"Ti": 1.41, "Ni": -0.82, "Pd": -1.1, "Cu": -0.43, "Ga": -0.01}, "charges_of_unlike_sites_e": {"Cu1": -0.5, "Cu2": -0.37}, "mean_basin_volumes_Å3": {"Ti": 9.8, "Ni": 14.5, "Pd": 18.5, "Cu": 13.5, "Ga": 14.0}}, "ground_state": {"method": "r²SCAN", "program": "our DFT code", "energy_above_hull_meV_per_atom": 16, "magnetic_order": "none"}, "run_times": {"this_property": ["Our DFT code, r²SCAN single point with Bader charges (8 atoms, 810 k-points): 42 s on 4 vCPUs (AMD EPYC)."]}}